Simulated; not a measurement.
{"material": "amorphous Al₂Ba₂O₅ on 4H-SiC", "family": "amorphous insulators on GaN and silicon carbide", "design": {"channel": "4H-SiC", "host": "Al", "guest": "Ba", "share": 0.5, "nitrogen": 0}, "what": "one cell of amorphous Al₂Ba₂O₅", "formula": "Al24Ba24O60", "method": "Quenched from the melt with the learned potential PET-MAD, which also gave the vibrations, and relaxed with its cell in r²SCAN (our DFT code). The gap with vibrations is from one snapshot, so its difference from the gap at rest is noisy. A gap is at Γ. It passes over one filled level for every 20 anions, and up to as many empty ones that are spread over fewer than ten atoms. Our DFT code is version 0.2.0, and VASP is version 6.6.1, in our patched build r10. PET-MAD gives forces in two ways, as the gradient of its energy and by a quicker direct prediction, which needn't agree with it. This cell was quenched with the gradient, and the glasses in the method's own check against measurements with the direct forces. The optical permittivity is from r²SCAN in VASP.", "check_against_measurements": {"summary": "Barriers for holes were compared with 18 photoemission values from three groups, mostly of simple oxides on GaN. A change of insulator within one group's values was 0.63 eV off, against 1.03 eV for predicting no change, but among the metal oxides alone it was hardly better than predicting no change. Barriers for electrons failed the same check (1.6 eV off, no better than no change), and oxynitrides, the interface's own dipole and the other properties are unchecked.", "properties": {"barrier for holes": {"bar": "missed, with an error in a change of 0.63 eV, where 0.5 was allowed and predicting no change gives 1.03", "least_change_taken_as_resolved": "0.65 eV"}}, "failed": {"barrier for electrons": "an error in a change of 1.63 eV, against a bar of 0.50 and 1.60 for predicting no change"}}, "known_limit": "Against 12 measured cases on GaN and SiC, ten of this method's conduction edges were within about 0.8 eV, as often high as low. MgO's was about 3 eV too low, and that of an oxide of Al and Ti 1.5 eV too high. So a change in the barrier for electrons between insulators was no better than predicting none.", "caveats": ["By our own rule, a cell is partly crystallised if its cations' strongest Bragg peak is over half a perfect crystal's. Glassy ones have 0.15 to 0.4 of it, and some lie between.", "The hybrid's gaps of these glasses can miss those of real films by about 2 eV either way. Silica's is 9.9 eV against a measured 8.9 (Afanas'ev and Stesmans, 2000), and MgO's barriers on GaN are 2.3 eV for holes and 0.1 for electrons, against a measured 1.2 and 2.8 (Supardan and colleagues, 2019)."], "quench_ps": 13.8, "partly_crystallised": false, "density_g_cm3": 4.303, "optical_permittivity_zz": 2.967, "gap_ev": {"r2scan": 3.45, "hse06": 4.392, "dielectric_dependent_pbe0": 5.885, "dielectric_dependent_pbe0_with_vibrations": 5.683}, "cations": {"Al": {"anions_around": 4.042, "median_bond_angstrom": 1.773}, "Ba": {"anions_around": 5.792, "median_bond_angstrom": 2.726}}, "largest_force_left_ev_angstrom": 0.042, "structure_from_learned_potential": {"lattice_angstrom": [[12.409, 0.0, 0.0], [0.0, 12.409, 0.0], [0.0, 0.0, 12.409]], "sites_fractional": [["Ba", 0.5134, 0.0258, 0.5939], ["O", 0.7359, 0.5726, 0.9553], ["O", 0.8054, 0.646, 0.4914], ["Ba", 0.3276, 0.7996, 0.3419], ["Al", 0.043, 0.2672, 0.2033], ["Ba", 0.5484, 0.0802, 0.2974], ["O", 0.1874, 0.2793, 0.9229], ["Al", 0.1237, 0.7415, 0.0413], ["Al", 0.5293, 0.5608, 0.2454], ["O", 0.0271, 0.7922, 0.4381], ["Al", 0.632, 0.3472, 0.2201], ["O", 0.6324, 0.6581, 0.2484], ["Ba", 0.6923, 0.4575, 0.7811], ["Al", 0.8873, 0.5541, 0.5676], ["Al", 0.9207, 0.8791, 0.9524], ["Al", 0.317, 0.2544, 0.6239], ["Ba", 0.1068, 0.0059, 0.1131], ["Ba", 0.2719, 0.5435, 0.1635], ["Al", 0.7343, 0.1845, 0.7526], ["O", 0.8017, 0.9256, 0.012], ["O", 0.3195, 0.19, 0.7501], ["O", 0.7274, 0.4115, 0.1347], ["O", 0.5097, 0.3948, 0.9165], ["Ba", 0.8503, 0.0973, 0.2925], ["O", 0.1781, 0.6053, 0.3867], ["O", 0.0525, 0.4111, 0.2029], ["Al", 0.2547, 0.2506, 0.0476], ["O", 0.4142, 0.6132, 0.3033], ["O", 0.5782, 0.4451, 0.3109], ["O", 0.0304, 0.227, 0.3397], ["O", 0.4328, 0.7127, 0.5492], ["O", 0.0235, 0.6013, 0.5603], ["O", 0.3139, 0.8849, 0.6652], ["O", 0.9272, 0.4536, 0.0053], ["Ba", 0.6811, 0.9082, 0.8359], ["O", 0.2023, 0.7587, 0.5589], ["Ba", 0.7803, 0.5144, 0.3335], ["O", 0.5896, 0.4118, 0.5628], ["O", 0.1725, 0.2184, 0.1584], ["Al", 0.6179, 0.7975, 0.236], ["O", 0.4957, 0.514, 0.1171], ["Ba", 0.9309, 0.7636, 0.2426], ["O", 0.3916, 0.3742, 0.6579], ["Ba", 0.6308, 0.7539, 0.4944], ["Al", 0.107, 0.6808, 0.4799], ["Ba", 0.9835, 0.2649, 0.9168], ["O", 0.9483, 0.2004, 0.1198], ["Ba", 0.7369, 0.285, 0.4965], ["O", 0.8774, 0.8098, 0.8383], ["Al", 0.3544, 0.9251, 0.8002], ["O", 0.079, 0.9204, 0.6953], ["O", 0.0102, 0.9847, 0.9223], ["Al", 0.5138, 0.3092, 0.6172], ["O", 0.6915, 0.1025, 0.8579], ["O", 0.3458, 0.008, 0.2602], ["Ba", 0.3146, 0.4417, 0.8428], ["O", 0.1485, 0.9791, 0.4934], ["O", 0.5373, 0.8537, 0.3357], ["O", 0.0895, 0.6095, 0.0867], ["O", 0.0204, 0.9657, 0.2911], ["O", 0.2013, 0.2652, 0.547], ["O", 0.4771, 0.9909, 0.7893], ["Al", 0.3263, 0.7373, 0.6343], ["O", 0.997, 0.809, 0.0505], ["O", 0.6063, 0.2293, 0.6921], ["O", 0.6731, 0.0577, 0.1442], ["Ba", 0.0828, 0.4172, 0.4332], ["O", 0.3103, 0.1326, 0.9873], ["Al", 0.0271, 0.9325, 0.426], ["Al", 0.7812, 0.0179, 0.5546], ["Al", 0.7992, 0.5053, 0.0594], ["Ba", 0.7454, 0.2104, 0.0387], ["O", 0.3398, 0.6048, 0.9643], ["O", 0.547, 0.2844, 0.1248], ["Al", 0.9976, 0.5088, 0.1184], ["Ba", 0.4964, 0.1801, 0.8816], ["O", 0.8031, 0.2916, 0.8113], ["Al", 0.7091, 0.9274, 0.1138], ["O", 0.2188, 0.8086, 0.1225], ["Al", 0.2323, 0.152, 0.8549], ["O", 0.3777, 0.8142, 0.8842], ["O", 0.1006, 0.1323, 0.789], ["O", 0.6895, 0.0701, 0.4616], ["Al", 0.4775, 0.3874, 0.0542], ["Ba", 0.9066, 0.7936, 0.6352], ["O", 0.1537, 0.7302, 0.9036], ["Al", 0.1808, 0.8945, 0.6034], ["O", 0.8496, 0.5661, 0.7024], ["O", 0.7483, 0.861, 0.2353], ["Ba", 0.3811, 0.9351, 0.0727], ["O", 0.3066, 0.6523, 0.7424], ["O", 0.912, 0.987, 0.4968], ["Ba", 0.2297, 0.138, 0.3587], ["O", 0.8776, 0.5748, 0.1632], ["Ba", 0.5435, 0.6537, 0.9827], ["O", 0.8874, 0.4285, 0.5], ["O", 0.4332, 0.2088, 0.5448], ["O", 0.8106, 0.1256, 0.6461], ["Al", 0.2892, 0.7019, 0.8762], ["Ba", 0.0298, 0.149, 0.5988], ["Al", 0.0983, 0.991, 0.8153], ["O", 0.7022, 0.2545, 0.2975], ["O", 0.589, 0.8428, 0.0988], ["O", 0.7195, 0.9069, 0.6193], ["Ba", 0.9552, 0.6211, 0.8657], ["O", 0.2387, 0.9946, 0.8493], ["O", 0.3383, 0.3604, 0.0691], ["Ba", 0.4189, 0.5134, 0.4853]]}, "structure_after_r2scan": {"lattice_angstrom": [[12.271, 0.126, -0.142], [0.126, 12.416, -0.074], [-0.142, -0.074, 12.423]], "sites_fractional": [["Ba", 0.5132, 0.0323, 0.6086], ["O", 0.7412, 0.5621, 0.944], ["O", 0.8069, 0.6462, 0.4818], ["Ba", 0.3193, 0.8059, 0.3329], ["Al", 0.0452, 0.2701, 0.207], ["Ba", 0.5484, 0.0706, 0.2909], ["O", 0.1859, 0.2824, 0.9289], ["Al", 0.1266, 0.7429, 0.048], ["Al", 0.5467, 0.5549, 0.2521], ["O", 0.0304, 0.7867, 0.4363], ["Al", 0.6491, 0.3386, 0.2009], ["O", 0.6476, 0.6564, 0.2611], ["Ba", 0.6906, 0.4552, 0.7692], ["Al", 0.8826, 0.5561, 0.5673], ["Al", 0.9223, 0.8894, 0.9592], ["Al", 0.3077, 0.2539, 0.6312], ["Ba", 0.1226, 0.0079, 0.1214], ["Ba", 0.2847, 0.549, 0.1674], ["Al", 0.7329, 0.1854, 0.7441], ["O", 0.8035, 0.9418, 0.0213], ["O", 0.3197, 0.1909, 0.757], ["O", 0.7509, 0.3952, 0.1223], ["O", 0.5056, 0.4123, 0.9097], ["Ba", 0.8647, 0.0969, 0.2958], ["O", 0.1911, 0.5955, 0.4075], ["O", 0.0424, 0.4145, 0.2129], ["Al", 0.2591, 0.2573, 0.0529], ["O", 0.4316, 0.6042, 0.3154], ["O", 0.6103, 0.4351, 0.3001], ["O", 0.0321, 0.2268, 0.3419], ["O", 0.4368, 0.7213, 0.5608], ["O", 0.0216, 0.5996, 0.5624], ["O", 0.3137, 0.8899, 0.6743], ["O", 0.9427, 0.4543, 0.0004], ["Ba", 0.6792, 0.9043, 0.832], ["O", 0.2001, 0.7592, 0.5712], ["Ba", 0.8046, 0.5107, 0.3233], ["O", 0.5735, 0.4102, 0.555], ["O", 0.1799, 0.2302, 0.1657], ["Al", 0.6183, 0.7902, 0.2272], ["O", 0.5076, 0.5178, 0.12], ["Ba", 0.9213, 0.7707, 0.2392], ["O", 0.38, 0.3751, 0.6597], ["Ba", 0.6265, 0.7499, 0.481], ["Al", 0.1102, 0.6774, 0.4885], ["Ba", 0.9807, 0.261, 0.9223], ["O", 0.9554, 0.1936, 0.1245], ["Ba", 0.7183, 0.2893, 0.4783], ["O", 0.8759, 0.8183, 0.8458], ["Al", 0.3535, 0.9278, 0.8101], ["O", 0.0762, 0.9265, 0.7], ["O", 0.0097, 0.9941, 0.9286], ["Al", 0.5023, 0.3106, 0.6148], ["O", 0.6958, 0.098, 0.8442], ["O", 0.3318, 0.0077, 0.2605], ["Ba", 0.3056, 0.4435, 0.8446], ["O", 0.1486, 0.9771, 0.4981], ["O", 0.5239, 0.8499, 0.3118], ["O", 0.0948, 0.613, 0.0961], ["O", 0.0263, 0.9599, 0.2926], ["O", 0.1874, 0.2637, 0.5574], ["O", 0.4765, 0.9918, 0.804], ["Al", 0.329, 0.7434, 0.6445], ["O", 0.0005, 0.817, 0.0571], ["O", 0.6005, 0.2323, 0.6888], ["O", 0.6088, 0.0367, 0.0953], ["Ba", 0.081, 0.4143, 0.4434], ["O", 0.3163, 0.1383, 0.9934], ["Al", 0.0296, 0.9271, 0.4274], ["Al", 0.7763, 0.0167, 0.5473], ["Al", 0.8076, 0.4964, 0.0485], ["Ba", 0.7508, 0.1757, 0.0361], ["O", 0.3353, 0.6053, 0.97], ["O", 0.5576, 0.2885, 0.1024], ["Al", 0.0031, 0.512, 0.1186], ["Ba", 0.5017, 0.1829, 0.8924], ["O", 0.8032, 0.2899, 0.8063], ["Al", 0.6922, 0.9223, 0.1006], ["O", 0.227, 0.8032, 0.1306], ["Al", 0.2333, 0.1554, 0.8616], ["O", 0.3755, 0.8151, 0.8911], ["O", 0.0993, 0.1366, 0.793], ["O", 0.6802, 0.0686, 0.4556], ["Al", 0.4822, 0.3971, 0.0474], ["Ba", 0.9058, 0.7952, 0.6372], ["O", 0.1497, 0.7324, 0.909], ["Al", 0.1796, 0.897, 0.611], ["O", 0.841, 0.5809, 0.6989], ["O", 0.7344, 0.8788, 0.2316], ["Ba", 0.4001, 0.9377, 0.0736], ["O", 0.3103, 0.6547, 0.7485], ["O", 0.9093, 0.983, 0.4915], ["Ba", 0.2307, 0.1402, 0.3713], ["O", 0.8778, 0.5804, 0.1493], ["Ba", 0.5423, 0.6422, 0.9651], ["O", 0.8812, 0.4251, 0.5084], ["O", 0.4198, 0.2068, 0.5461], ["O", 0.8054, 0.1287, 0.6342], ["Al", 0.2866, 0.7041, 0.882], ["Ba", 0.0203, 0.1489, 0.6039], ["Al", 0.0963, 0.997, 0.8213], ["O", 0.7034, 0.2289, 0.2713], ["O", 0.5974, 0.8132, 0.0845], ["O", 0.7183, 0.908, 0.6154], ["Ba", 0.948, 0.6251, 0.8692], ["O", 0.2375, 0.9985, 0.8593], ["O", 0.3434, 0.368, 0.0673], ["Ba", 0.3936, 0.5276, 0.4965]]}, "run_times": ["r²SCAN and HSE06 on the channel's crystal in our DFT code (8 atoms): 8 s on 16 vCPUs (Intel Xeon).", "melt and quench of the insulator on the channel with PET-MAD, 10 runs (279 atoms): 1,095 to 4,038 s each on 16 vCPUs (AMD EPYC, Intel Xeon).", "r²SCAN relaxation of the stack in our DFT code, 10 runs (375 atoms): 244 to 581 s each on 16 vCPUs (AMD EPYC, Intel Xeon).", "melt, quench and vibrations of the glass with PET-MAD, on its energy's gradient, 6 runs (108 atoms): 2,000 to 3,455 s each on 4 vCPUs (AMD EPYC, Intel Xeon).", "r²SCAN relaxation of the glass in our DFT code, 6 runs (108 atoms): 243 to 555 s each on 16 vCPUs (AMD EPYC, Intel Xeon).", "levels of the glass in our DFT code, once with HSE06 and twice with dielectric-dependent PBE0, 6 runs (108 atoms): 201 to 757 s each on 16 vCPUs (AMD EPYC, Intel Xeon)."]}